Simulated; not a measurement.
{"formula": "MnRhPt6", "space_group": "Fm-3m", "property": "relaxed structure and formation energy", "method": {"name": "r²SCAN", "program": "dft", "known_error": "On magnetic metals in our tests, it missed measured formation enthalpies by 0.08 eV per atom and volumes by 2% on average. Its competing phases and elements may have used any of our builds. Put on one zero, their energies agreed within 0.13 meV per atom in nine of ten, but about one magnetic run in fifty ended in another state."}, "notes": ["A learned potential took the relaxation's first steps, and DFT finished it. No distortion of lower symmetry was looked for, except any that an order of spins or orbitals brings, so the crystal may be unstable against one.", "The values with spin–orbit coupling rest on a further run, with no atom moved and the spins started along c. All the others leave it out.", "The hull is built from a list of measured and predicted phases of these elements, in the same method. Most of those were relaxed by a learned potential and then loosely by DFT, which in a few left the potential's cell as it was.", "In our tests the cohesive energies of 22 transition metals missed by 0.4 eV per atom on average, and a compound carries its elements' errors in proportion.", "The states at the Fermi level are averaged over about 0.1 eV.", "The formation energy is relative to antiferromagnetic δ-Mn (lower in r²SCAN than its usual form), fcc Rh and fcc Pt.", "Our list of phases has no other structure of this formula, so none was compared.", "r²SCAN can give a metal moments that are too large, or that the real one lacks, and can choose the wrong order."], "values": {"formation_energy_eV_per_atom": -0.281, "energy_above_hull_meV_per_atom": 0, "cohesive_energy_eV_per_atom": 5.62, "band_gap_eV": 0.0, "states_at_fermi_level_per_eV_per_atom": 1.21, "unenhanced_sommerfeld_coefficient_mJ_per_K2_per_mol_of_atoms": 2.84, "density_g_per_cm3": 18.45, "volume_Å3_per_atom": 14.94, "magnetic_order": "antiferromagnetic", "kind_of_order_is_decided_in_this_method": true, "net_moment_μB_per_formula_unit": 0.0, "formation_energy_with_spin_orbit_eV_per_atom": -0.271, "band_gap_with_spin_orbit_eV": 0.0, "states_at_fermi_level_with_spin_orbit_per_eV_per_atom": 1.16, "dimensions_of_bonding": 3, "is_polar": false, "nearest_neighbours_Å": {"Mn–Pt": 2.76, "Rh–Pt": 2.76}, "neighbours": {"Mn": "12 Pt at 2.76 Å [cuboctahedron]", "Rh": "12 Pt at 2.76 Å [cuboctahedron]", "Pt": "2 Mn at 2.76 Å, 8 Pt at 2.76 Å and 2 Rh at 2.76 Å [cuboctahedron]"}, "shortest_distances_of_other_pairs_Å": {"Mn–Rh": 3.91}, "lowest_mixture_of_other_formulas": [{"formula": "MnPt5", "space_group": "Cmmm", "share_of_atoms": 0.75, "formation_energy_eV_per_atom": -0.357, "structure_is_from": "Alexandria"}, {"formula": "RhPt", "space_group": "I4_1/amd", "share_of_atoms": 0.25, "formation_energy_eV_per_atom": -0.029, "structure_is_from": "Alexandria"}], "energy_above_that_mixture_meV_per_atom": -6}, "structure": {"cell": {"a": 7.82}, "sites": [["Mn", "4a", 0, 0, 0], ["Rh", "4b", 0.5, 0.5, 0.5], ["Pt", "24d", 0, 0.25, 0.25]], "relaxed_in": "r²SCAN", "before_relaxation": {"source": "a guess, made by putting other elements into another crystal's structure, and relaxing or resizing it with learned potentials", "space_group": "Fm-3m", "cell": {"a": 7.828}, "sites": [["Mn", "4a", 0, 0, 0], ["Rh", "4b", 0.5, 0.5, 0.5], ["Pt", "24d", 0, 0.25, 0.25]]}}, "notes_on_the_results": {"notes": ["The relaxed crystal is itself among the listed phases, one built by analogy with a form of MnPt₆Cu."]}, "run_times": {"relaxation_and_ground_state": ["The learned potential PET-OMat, first guess at the structure, which DFT may not use (8 atoms): 7 s on 4 vCPUs (AMD EPYC).", "r²SCAN single point, 6 runs (8 atoms, spin-polarised): from 9 s (7×7×7 k-mesh, light settings) to 16 s (9×9×9 k-mesh) on 4 vCPUs (Intel Xeon), summing to 69 s.", "r²SCAN single point, 4 runs (16 atoms, spin-polarised): from 13 s (216 k-points, light settings) to 25 s (392 k-points) on 16 vCPUs (Intel Xeon), summing to 76 s.", "r²SCAN relaxation (8 atoms, 7×7×7 k-mesh, spin-polarised, 4 steps): 17 s on 4 vCPUs (Intel Xeon).", "r²SCAN relaxation, 2 runs (spin-polarised, 4 steps): 9 s (8 atoms, 9×9×9 k-mesh) and 29 s (16 atoms, 150 k-points) on 16 vCPUs (Intel Xeon).", "r²SCAN single point with band energies (16 atoms, 392 k-points, bands at 100 k-points, spin-polarised): 57 s on 16 vCPUs (Intel Xeon).", "r²SCAN single point with density of states (16 atoms, 72 k-points, 576-point k-mesh for the density of states, spin-polarised): 26 s on 16 vCPUs (Intel Xeon).", "r²SCAN+SOC single point with density of states (16 atoms, 72 k-points, 576-point k-mesh for the density of states): 61 s on 16 vCPUs (Intel Xeon).", "Together these used 75 vCPU-minutes."]}}